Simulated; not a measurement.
{"formula": "Ca4AgInN2", "space_group": "Amm2", "property": "band gap", "method": {"name": "HSE06, without phonons or spin–orbit coupling, but for the values that name the coupling", "program": "dft", "known_error": "In our tests HSE06 closed several narrow gaps, of up to 0.3 eV, and an optical one of 0.75 eV. A zero can also be false where the real crystal has a lower symmetry."}, "notes": ["The calculation keeps the crystal's symmetry, so it could miss a gap that needs orbitals or charges to order, or atoms to pair.", "The change that spin–orbit coupling makes to the gap is from HSE06 made self-consistent with it."], "structure": {"cell": {"a": 4.987, "b": 3.515, "c": 19.474}, "sites": [["Ca", "2a", 0, 0, 0], ["Ca", "2a", 0, 0, 0.1649], ["Ca", "2b", 0.5, 0, 0.3972], ["Ca", "2b", 0.5, 0, 0.5637], ["Ag", "2a", 0, 0, 0.8126], ["In", "2b", 0.5, 0, 0.7487], ["N", "2a", 0, 0, 0.5833], ["N", "2b", 0.5, 0, 0.9785]], "relaxed_in": "r²SCAN", "starting_structure": "a calculated one from the Open Quantum Materials Database"}, "values": {"band_gap_eV": 0.0, "band_gap_with_spin_orbit_eV": 0.0}, "ground_state": {"method": "r²SCAN", "program": "dft", "energy_above_hull_meV_per_atom": 31, "band_gap_eV": 0.0, "magnetic_order": "none"}, "notes_on_the_results": {"notes": ["The valence and conduction bands overlap, by at least 0.62 eV.", "With the coupling, the valence and conduction bands overlap, by at least 0.64 eV."]}, "run_times": {"this_property": ["HSE06 single point with band energies (8 atoms, 100 k-points, bands at 8 k-points): 22 s on 16 vCPUs (AMD EPYC).", "HSE06 single point (8 atoms, 100 k-points): 14 s on 16 vCPUs (AMD EPYC).", "r²SCAN+SOC single point with band energies (8 atoms, 160 k-points, with a search for the band edges over many further k-points): 33 s on 16 vCPUs (AMD EPYC).", "HSE06+SOC single point with band energies (8 atoms, 100 k-points, bands at 2 k-points): 2.6 min on 16 vCPUs (AMD EPYC).", "Together these used 61 vCPU-minutes."]}}